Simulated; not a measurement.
{"what": "The passage of one Rh atom through monolayer 1H-MoS₂ with no defect, at 2% biaxial tension.", "series": ["Metals through monolayer 1H-MoS₂ with no defect, at 2% biaxial tension (the metal changes)", "Rh through monolayer 1H-MoS₂ with no defect, under biaxial tension (the strain changes)"], "method": "Plane-wave PAW DFT in our DFT code, with a smooth cutoff about 450 eV, Gaussian smearing of 0.01 eV, a dipole correction and a search for lower electronic states at each minimum and top. Structures, and every value that names no other method, are from r²SCAN+rVV10 on Γ alone, at its own lattice constant. The values of HSE06+rVV10, rev-vdW-DF2, RPBE are single points at those structures, and not their own minima or saddles. HSE06's rVV10 has our DFT code's own fitted damping. RPBE has no dispersion. Each value under energies includes the change that r²SCAN+rVV10 gave on a Γ-centred 3×3 k-mesh. The periodic cell is neutral, with one guest, and the sheet free-standing, with no substrate, metal film or field. Energies are static, with no zero-point or thermal terms, and with collinear spin and no spin–orbit coupling.", "search": "The learned potential PET-MAD-S 1.6 proposed the structures: it dropped the atom on up to ten spots of each face (or of one, where they're alike) and put it at 16 random places in the sheet, all within 2.5 Å of the cell's middle, and relaxed 13 ways through, of which 2 had their minima relaxed in DFT. The minima and tops given here were then relaxed in r²SCAN+rVV10, with every atom free and the cell fixed, the tops by a climbing elastic band. The atom was also dropped on any of the usual sites that those lacked in r²SCAN+rVV10 itself. The path is the lowest over all those hops, which may be joined through copies by symmetry. Hops that looked far lower than the highest weren't climbed. No path was tried on which the atom stays behind in place of one of the sheet's, so a lower route may exist.", "lab_check": "The barriers are unchecked, as we found no measured one for a metal's passage through a known opening. Against related measurements, mostly on supported sheets or bulk crystals, r²SCAN+rVV10 missed two of our marks. Taking a top under the free atom's energy plus 0.3 eV as passable, it gave 4 of 5 reported outcomes (3 of them inferred with DFT's help), but not the only one that was blocked, Au at bilayer silica. For K on graphene it gave a binding 46% (0.46 eV) stronger, and a height just over 7% lower, than those on graphite, against marks of 25% and 7%. It met our marks on 6 bond lengths in graphene's holes (1.2% off on average; 4 are EXAFS fits of N-doped carbon powders) and on adatoms' sites and magnetism (5 of 6 right, but not Co's site).", "known_errors": "The search can miss a lower path or minimum. A second one, with other random starts and twice the effort, moved 5 of 58 random cases' barriers by over 0.1 eV: one down by 0.4 eV (53%), and four up by 8 to 14%. Another learned potential led DFT to a barrier over 0.1 eV lower in 2 of 27 (by 4 to 5%), and to such a deeper minimum in 1 of 28 (by 7% of its binding). Cells about twice as large moved 10 barriers by 0.05 eV on average (1.5% of their mean, but 45% of the smallest), and their binding energies by up to 7%, though the cases that depend most on the k-mesh weren't among them. In 4 cases VASP, on the same structures, differed by up to 0.02 eV in the barrier (at most 8%) and up to 0.13 eV in the binding energy (29% of that one).", "definitions": "A minimum counts if the guest has pulled none of the sheet's atoms from its place, or else only where no other was found. A landing is the lowest such one that an atom dropped from that side relaxed into, which can lie within the sheet, or at which the proposed paths stopped at over 2.1 Å from the middle on that side, if the way from there has the same top. A barrier is the path's top over that landing, so it leaves out the energy to get away again afterwards. The binding energy is the free atom's and the empty sheet's, less that of the deepest minimum that counts, which needn't lie on the path. A height is over the sheet's middle plane, as that lies about the atom. The solid metal is fcc Rh.", "empty_sheet": {"cell": "Mo27S54", "unstrained_lattice_constant_A": 3.172, "faces_are_alike": true, "widest_straight_channel_radius_to_the_nuclei_A": 1.87, "cell_moment_muB": {"r²SCAN+rVV10": 0.0, "HSE06+rVV10": 0.0, "rev-vdW-DF2": 0.0, "RPBE": 0.0}, "highest_filled_and_lowest_empty_level_from_the_upper_vacuum_eV": {"r²SCAN+rVV10": [-6.02, -4.72], "HSE06+rVV10": [-6.33, -4.63]}}, "free_atom_moment_muB": {"r²SCAN+rVV10": 3.0, "HSE06+rVV10": 3.0, "rev-vdW-DF2": 3.0, "RPBE": 3.0}, "energies": {"barrier_from_above_eV": {"r²SCAN+rVV10": 2.91, "HSE06+rVV10": 2.68, "rev-vdW-DF2": 2.82, "RPBE": 3.17}, "binding_energy_eV": {"r²SCAN+rVV10": 3.09, "HSE06+rVV10": 2.75, "rev-vdW-DF2": 3.39, "RPBE": 2.46}, "top_over_the_free_atom_eV": {"r²SCAN+rVV10": -0.18, "HSE06+rVV10": -0.07, "rev-vdW-DF2": -0.57, "RPBE": 0.71}, "deepest_minimum_over_the_solid_metal_eV": {"r²SCAN+rVV10": 2.69}, "top_over_the_solid_metal_eV": {"r²SCAN+rVV10": 5.61}}, "agreement": {"barrier_from_above": "The 4 functionals span 0.49 eV (17% of r²SCAN+rVV10's value), and agree on the sign.", "binding_energy": "The 4 functionals span 0.93 eV (30% of r²SCAN+rVV10's value), and agree on the sign.", "top_over_the_free_atom": "The 4 functionals span 1.28 eV (711% of r²SCAN+rVV10's value), and differ in sign."}, "rates": {"about": "log₁₀ of the passages a second of an atom at the upper landing, by Arrhenius's law with an assumed, and not calculated, attempt frequency of 10¹³ per second. It leaves out getting away on the far side, and the atom's leaving by easier ways.", "at_100_C": {"r²SCAN+rVV10": -26.3, "HSE06+rVV10": -23.2, "rev-vdW-DF2": -25.1, "RPBE": -29.8, "spread_in_decades": 6.6}, "at_400_C": {"r²SCAN+rVV10": -8.8, "HSE06+rVV10": -7.1, "rev-vdW-DF2": -8.1, "RPBE": -10.7, "spread_in_decades": 3.7}}, "landing_from_above": {"height_A": 2.68, "nearest_neighbours_A": {"S": [2.25, 2.26, 2.28], "Mo": [2.69]}, "guest_hirshfeld_moment_muB": 0.69, "guest_bader_charge_e": 0.29, "largest_move_of_a_sheet_atom_A": 0.14, "cell_moment_muB": {"r²SCAN+rVV10": 1.0, "HSE06+rVV10": 1.0, "rev-vdW-DF2": 1.0, "RPBE": 1.0}, "highest_filled_and_lowest_empty_level_from_the_upper_vacuum_eV": {"r²SCAN+rVV10": [-5.48, -5.12], "HSE06+rVV10": [-5.81, -4.65]}}, "top_of_the_path": {"height_A": 1.02, "nearest_neighbours_A": {"S": [2.25, 2.25, 2.32, 2.58], "Mo": [2.5, 2.66, 2.81]}, "guest_hirshfeld_moment_muB": 0.12, "guest_bader_charge_e": 0.16, "sheet_bonds_opened": ["Mo–S from 2.42 to 4.26 Å"], "largest_move_of_a_sheet_atom_A": 1.17, "cell_moment_muB": {"r²SCAN+rVV10": 1.0, "HSE06+rVV10": 1.0, "rev-vdW-DF2": 1.0, "RPBE": 1.0}, "highest_filled_and_lowest_empty_level_from_the_upper_vacuum_eV": {"r²SCAN+rVV10": [-5.59, -5.18], "HSE06+rVV10": [-5.96, -5.02]}, "energy_of_bending_the_sheet_alone_eV": 6.2}, "path": {"about": "From above to below, in r²SCAN+rVV10, without the finer mesh. Energies count from the landing from above, and the images' include the smearing's entropy.", "steps": [{"minimum_eV": 0.0, "height_A": 2.68, "nearest_neighbours_A": {"S": [2.25, 2.26, 2.28], "Mo": [2.69]}}, {"hop": "not climbed, as it looked far lower than the highest"}, {"minimum_eV": 0.57, "height_A": 2.33, "nearest_neighbours_A": {"S": [2.2, 2.21, 2.21], "Mo": [2.95, 3.0, 3.0]}}, {"hop": "climbed", "top_eV": 2.86, "images_height_A": [2.33, 1.81, 1.46, 1.28, 1.02, 0.41, -0.0], "images_eV": [0.57, 0.95, 1.11, 1.88, 2.86, 2.61, 1.97], "images_cell_moment_muB": [1.0, 1.0, 1.0, 1.0, 1.0, 1.0, 1.0]}, {"minimum_eV": 1.97, "height_A": -0.0, "nearest_neighbours_A": {"S": [2.27, 2.27, 2.43, 2.43], "Mo": [2.35, 2.64, 2.69]}}, {"hop": "a copy of another by symmetry", "top_eV": 2.86, "images_height_A": [0.0, -0.41, -1.02, -1.28, -1.46, -1.81, -2.33], "images_eV": [1.97, 2.61, 2.86, 1.88, 1.11, 0.95, 0.57], "images_cell_moment_muB": [1.0, 1.0, 1.0, 1.0, 1.0, 1.0, 1.0]}, {"minimum_eV": 0.57, "height_A": -2.33, "nearest_neighbours_A": {"S": [2.2, 2.21, 2.21], "Mo": [2.95, 3.0, 3.0]}}, {"hop": "not climbed, as it looked far lower than the highest"}, {"minimum_eV": 0.0, "height_A": -2.68, "nearest_neighbours_A": {"S": [2.25, 2.26, 2.28], "Mo": [2.69]}}], "higher_paths_tops_eV": [3.07]}, "structures": {"about": "Cartesian positions in Å, from r²SCAN+rVV10, of the guest and of 24 of the sheet's atoms about its way.", "cell": [[14.561, 8.407, 0.0], [-14.561, 8.407, 0.0], [0.0, 0.0, 17.0]], "empty": ["Mo 4.85 -0.93 0.00", "Mo 3.24 1.87 0.00", "S 4.85 0.93 1.54", "S 4.85 0.93 -1.54", "Mo 0.00 1.87 0.00", "S 1.62 0.93 1.54", "S 1.62 0.93 -1.54", "S 0.00 3.74 1.54", "S 0.00 3.74 -1.54", "Mo 0.00 -3.74 0.00", "S 1.62 -4.67 1.54", "S 1.62 -4.67 -1.54", "Mo -1.62 -0.93 0.00", "S 0.00 -1.87 1.54", "S 0.00 -1.87 -1.54", "Mo 3.24 -3.74 0.00", "Mo 1.62 -0.93 0.00", "S 3.24 -1.87 1.54", "S 3.24 -1.87 -1.54", "S -3.24 -1.87 1.54", "S -3.24 -1.87 -1.54", "Mo -3.24 1.87 0.00", "S -1.62 0.93 1.54", "S -1.62 0.93 -1.54"], "landing_from_above": ["Rh 1.57 -0.91 2.73", "Mo 4.86 -0.91 0.02", "Mo 3.26 1.89 0.00", "S 4.87 0.96 1.54", "S 4.86 0.93 -1.54", "Mo 0.00 1.88 0.02", "S 1.65 1.05 1.61", "S 1.62 0.92 -1.49", "S 0.00 3.76 1.54", "S 0.00 3.73 -1.54", "Mo 0.00 -3.77 0.00", "S 1.61 -4.70 1.54", "S 1.62 -4.68 -1.54", "Mo -1.63 -0.94 0.03", "S -0.08 -1.95 1.61", "S 0.01 -1.86 -1.49", "Mo 3.22 -3.76 0.02", "Mo 1.60 -0.92 0.04", "S 3.30 -1.91 1.63", "S 3.21 -1.85 -1.48", "S -3.26 -1.88 1.54", "S -3.23 -1.87 -1.54", "Mo -3.23 1.87 0.01", "S -1.62 0.94 1.55", "S -1.61 0.93 -1.52"], "top_of_the_path": ["Rh 0.53 -0.43 1.22", "Mo 5.09 -1.17 -0.05", "Mo 3.21 2.18 -0.09", "S 4.73 0.84 1.37", "S 4.73 0.81 -1.57", "Mo -0.02 2.07 0.07", "S 1.72 1.43 1.63", "S 1.57 1.26 -1.60", "S -0.01 3.93 1.56", "S -0.05 3.83 -1.56", "Mo -0.07 -3.86 0.18", "S 1.66 -4.72 1.58", "S 1.56 -4.62 -1.49", "Mo -1.85 -1.07 0.23", "S -0.51 -2.26 2.01", "S 0.28 -1.68 -0.72", "Mo 3.30 -3.84 -0.01", "Mo 2.62 -0.36 -0.16", "S 3.38 -1.98 1.50", "S 3.44 -2.02 -1.64", "S -3.49 -1.99 1.66", "S -3.27 -1.92 -1.49", "Mo -3.24 1.83 0.07", "S -1.61 0.93 1.67", "S -1.60 0.84 -1.36"]}, "run_times": ["relaxation with r²SCAN+rVV10 in our DFT code (3 atoms): 6 s on 8 vCPUs (AMD EPYC).", "starting structures, relaxed by the learned potential PET-MAD-S 1.6 (81 atoms): 57 s on 4 vCPUs (AMD EPYC).", "r²SCAN+rVV10 relaxations in our DFT code, with searches for lower electronic states, 11 runs (81 to 82 atoms): 134 to 423 s each on 16 vCPUs (AMD EPYC).", "a search for resting places and paths, by the learned potential PET-MAD-S 1.6 (82 atoms): 1,030 s on 8 vCPUs (Intel Xeon).", "r²SCAN+rVV10 climbing elastic band in our DFT code, with a search for lower electronic states at its top, 3 runs (82 atoms): 1,007 to 1,386 s each on 16 vCPUs (AMD EPYC, Intel Xeon).", "single points in our DFT code, with searches for lower electronic states, by r²SCAN+rVV10, rev-vdW-DF2, RPBE, 4 runs (1 to 82 atoms): 60 to 710 s each on 16 vCPUs (AMD EPYC).", "HSE06+rVV10 single point in our DFT code, started from r²SCAN+rVV10's, with searches for lower electronic states, 4 runs (1 to 82 atoms): 14 to 62 s each on one H200.", "single points in our DFT code, with searches for lower electronic states, by r²SCAN+rVV10 (81 atoms): 201 s on 16 vCPUs (AMD EPYC).", "r²SCAN+rVV10 relaxation of the solid metal in our DFT code (1 atoms): 10 s on 8 vCPUs (AMD EPYC)."]}